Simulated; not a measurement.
{"formula": "HfTaW4", "space_group": "F-43m", "property": "optical response and colour of a metal", "method": {"name": "r²SCAN", "program": "dft", "known_error": "In our tests on 21 metals, its reflectance near 633 nm missed the measured one by 4 percentage points in the median, but by 19 to 28 in copper, TiN and AuAl₂, and in an earlier test by 38 in VN."}, "notes": ["The spectrum is that of independent particles, without local fields or spin–orbit coupling. The free electrons' damping isn't calculated, but taken as 0.1 eV. The transitions between bands are smeared by 0.1 eV, and their lifetimes, which would smooth peaks and dips, are left out.", "A reflectance is a flat surface's at normal incidence, and the colour is that of its mirror reflection in daylight. They and ε are means over polarisations. The film is free-standing and has that mean ε, and the sunlight is AM1.5G. The sphere is far smaller than the wavelength, and a value for a range is a mean over photon energy.", "The lowest plasmon is taken as the first energy at which ε₁ rises through zero with an ε₂ under 2, or under 5 if that zero is sharp. The strongest peak of energy loss can lie far higher. Over 8 eV ε₁ often grazes zero, so the plasmon can be many eV wide, and another zero could have counted. Its energy hasn't been tested against measurement."], "structure": {"cell": {"a": 7.517}, "sites": [["Hf", "4a", 0, 0, 0], ["Ta", "4c", 0.25, 0.25, 0.25], ["W", "16e", 0.6249, 0.6249, 0.6249]], "relaxed_in": "r²SCAN", "starting_structure": "a calculated one from the Alexandria database"}, "values": {"unscreened_plasma_energy_of_free_electrons_eV": 5.08, "lowest_plasmon_eV": 23.19, "interband_onset_eV": null, "reflectance_percent": {"450 nm": 60, "550 nm": 57, "633 nm": 57, "650 nm": 57}, "permittivity_at_633_nm": {"ε1": 16, "ε2": 34}, "interband_ε2": {"0.5 eV": 12, "0.75 eV": 13, "1 eV": 15, "1.25 eV": 16, "1.5 eV": 26, "2 eV": 33, "3 eV": 25, "5 eV": 12}, "colour_CIELAB": {"L*": 80, "a*": 0, "b*": -2, "C*": 2}, "sunlight_absorbed_by_an_opaque_piece_percent": 44, "daylight_through_a_10_nm_film_percent": 12, "absorption_of_a_small_sphere_in_water_um2_per_um3": {"400 to 700 nm": 7.7, "700 to 1350 nm": 3.5}, "mean_interband_ε2_from_800_to_2500_nm": 16}, "ground_state": {"method": "r²SCAN", "program": "dft", "energy_above_hull_meV_per_atom": 71, "magnetic_order": "none"}, "notes_on_the_results": {"notes": ["The mean ε₁ first rises through zero at 0.86 eV, but with an ε₂ of 18 that is too damped to count as a plasmon. The lowest zero that is sharp, or has little loss, is the plasmon at 23.19 eV.", "Up to 8 eV, the mean ε₂ of the transitions between bands has a local peak of 34 at 2.5 eV. It is already over 1 at 0.3 eV, the lowest energy that is looked at, so no onset is given. A clear window, in which it stays under 1 just above the plasmon, is looked for only where the plasmon lies under 5 eV.", "Between 0.5 and 5 eV, a small sphere of it in water absorbs with its most prominent peak at 0.86 eV, where its cross-section for each volume is 4.9 μm² per μm³ and ε is −0.21 + 18i. By 5 eV that cross-section has risen further, to 41. The sphere's plasmon needs ε₁ near −3.5 and a small ε₂."]}, "run_times": {"this_property": ["r²SCAN single point with independent-particle optics (6 atoms, 8×8×8 k-mesh, 111 bands, k·p interpolation between the k-points): 37 s on 4 vCPUs (AMD EPYC)."]}}